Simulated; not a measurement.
{"title": "Dissociative adsorption, on a free monolayer of MoS₂, with one top S in 16 missing: H₂O dissociates at a bond to H", "sort": "dissociative adsorption", "process": "Steps of this sort occur in chemical vapour and atomic layer deposition. These molecules and this surface are one of many combinations that were calculated for comparison, and need not be a working process.", "equation": "H₂O → OH* + H*", "notation": "A star marks what is bound to the surface.", "surface": "a free monolayer of MoS₂, with one top S in 16 missing", "molecules": ["H₂O, water"], "series": [{"series": "on several surfaces: H₂O dissociates at a bond to H", "what_changes": "the surface", "here": "a free monolayer of MoS₂, with one top S in 16 missing"}, {"series": "on a free monolayer of MoS₂, with one top S in 16 missing: HY dissociates at a bond to H", "what_changes": "the molecule HY", "here": "H₂O"}], "method": {"slab": "The sheet has the bulk crystal's lattice, and one atom is held so that it can't drift. The cell has r²SCAN+rVV10's own lattice constants. For this record DFT relaxed all but the 1 held atoms of the slab's 47 (Mo₁₆S₃₁), in a periodic cell of 12.69 by 12.69 Å at 120° (1.40 nm²) that is 20 Å high. Any DFT that went into making the slab beforehand, as for its lattice constants, was done in our DFT code, another plane-wave PAW code.", "dft": "Plane-wave PAW DFT in VASP 6.6.1, with a cutoff of 500 eV, a 2×2 mesh of k-points shifted from Γ by 0.5 and 0.5 of a step, Gaussian smearing of 0.01 eV and a dipole correction. Each gas is one molecule in a box, at the same cutoff. The PAW datasets are VASP's H_GW, Mo_sv_GW, O_GW_new and S_h, whose projectors are applied in real space on slabs. Structures were converged on r²SCAN+rVV10's own forces, to 0.03 eV/Å unless a doubt says otherwise, by our optimiser, in which a learned potential only chooses the next point, or for some of this step's minima by a preconditioned L-BFGS on DFT's forces alone. Each energy is then a single point from a fresh start, with its total moment held at a whole number. Where a closed shell on a slab had orbitals that polarise easily, or a narrow gap, a start with opposed moments was tried too, and a triplet if that won, if the gap was narrow or, in r²SCAN+rVV10, if one atom had filled and empty levels close together. A molecule with a small gap was tried at other total moments. Other methods began from r²SCAN+rVV10's moments, and on a slab kept an open shell's total. The lowest state is given, and that search can miss a lower one. The values in HSE06-D3(BJ), rev-vdW-DF2 and RPBE are such single points on r²SCAN+rVV10's structures, and not those methods' own minima or saddles. RPBE has no dispersion term, so can put a state that dispersion binds, as it does a large adsorbed molecule, far too high. Short launches in RPBE start each run, seed its spins, and print the charges of r²SCAN+rVV10's orbitals, which they then hold still. Their energies and forces, of which VASP can warn, aren't used.", "search": "Paths were searched with the potential PET-MAD (PET-MAD-S 1.6, learned from r²SCAN without spin), with D3(BJ) added. From 3 choices of reacting atoms it relaxed 193 poses with the bonds half made, tried to climb from 7 of them to saddles, and drove the bonds from 20 other starts, and found 23 paths, repeats included. The choices were of these sorts: with the molecule's H brought to an S atom bonded to three Mo, and its O to a Mo atom bonded to five S; with the molecule's H brought to an S atom bonded to three Mo, and its O to a Mo atom bonded to five S, across the bond between those. A second learned potential made 124 further searches for saddles and relaxed 200 poses of the adsorbed gas. 7 of the lowest paths were then tried in DFT. The record gives one that runs downhill from the gas if there is one, and otherwise the lowest, preferring those without side reactions. Each saddle has a negative curvature in DFT, and was followed down on both sides. A lower path, or another reaction altogether, may exist. Any barrier between the gas and the path's start wasn't searched for in DFT.", "zero_point_terms": "They are harmonic, from the vibrations of 13 atoms at and around the reacting bonds, with all the others held. Each is for r²SCAN+rVV10's own states, and needn't suit a method whose value is between others. DFT's are from central differences of 0.03 Å, which soften the turning of an X–H, so that a free H₂'s or HF's reads up to about 200i cm⁻¹. "}, "known_errors": ["This sort of step missed our check against measurements. Against 2 measured activation energies of water's and methanol's sticking on Si(001), with zero-point terms added, r²SCAN+rVV10 was off by 0.45 eV on average (123% of their mean size), and too low in each. On the same structures the error was 0.27 eV (74%) in HSE06-D3(BJ), 0.33 eV (92%) in rev-vdW-DF2, 0.15 eV (40%) in RPBE. An apparent activation energy of sticking is only a rough measure of the saddle's energy from the gas. No precursor was checked. These checks, and any counts of repeated searches, are from calculations in our DFT code, another code. On our DFT code's structures for 81 cases, VASP's barriers and energies differed from that code's by a mean 0.016 eV in r²SCAN+rVV10 (1.4% of their mean size), by 0.009 eV or less in HSE06-D3(BJ) and RPBE (under 1%), and by 0.031 eV in rev-vdW-DF2 (3%). In the 38 quickest of 64 cases that were repeated whole, r²SCAN+rVV10's values differed by a median 0.013 eV (1%). But three of those searches ended with another path or site, and had values up to fourfold, or 1.5 eV, apart.", "In 97 random steps of this kind, searched with one potential, a second search with twice the tries found a path more than 0.1 eV lower, or one with no barrier, in 16, where barriers averaged 0.9 eV. Three slower ones hadn't ended, and neither search can find a mechanism that wasn't among its routes.", "In our DFT code, a finer k-mesh moved barriers and reaction energies by under 0.01 eV on average (under 1%), and by 0.17 eV at most.", "Energies are electronic ones, extrapolated to no smearing, with no zero-point, thermal or entropy terms and no spin–orbit coupling. They hold for this slab and coverage, and the slab's size wasn't varied for this case."], "doubts": ["Some of these results are doubtful; see the notes after them."], "reacting_bonds": {"site_and_mechanism": "with the molecule's H brought to an S atom bonded to three Mo, and its O to a Mo atom bonded to five S", "bonds_to_form": ["H49–S33", "O48–Mo32"], "bonds_to_break": ["H49–O48"]}, "outcome": "One saddle was found on the path. After that the atoms had to be dragged into the product's bonding, and fell out of it when they were let go, so the path's end is no minimum. The path's end lies 0.09 eV above the saddle, so the whole step needs more than its barrier.", "values": [{"quantity": "barrier, for a part of the step", "definition": "The energy of the saddle less that of the adsorbed complex. The path itself starts 0.19 eV above the latter, and no barrier between those two was calculated.", "eV": {"r²SCAN+rVV10": 0.4, "HSE06-D3(BJ)": 0.35, "rev-vdW-DF2": 0.43, "RPBE": 1.03}, "agreement": "The slab's 3 methods with dispersion span 0.08 eV, or 20% of r²SCAN+rVV10's value.", "zero_point_term_to_add_eV": {"r²SCAN+rVV10": -0.09}}, {"quantity": "saddle's energy from the gas, for a part of the step", "definition": "The energy of the saddle less that of the reactants apart. It's negative where the saddle lies below the gas's level.", "eV": {"r²SCAN+rVV10": 0.19, "HSE06-D3(BJ)": 0.14, "rev-vdW-DF2": 0.26, "RPBE": 1.11}, "agreement": "The slab's 3 methods with dispersion agree on the sign, and span 0.12 eV, or 63% of r²SCAN+rVV10's value. RPBE, without dispersion, has the same sign as r²SCAN+rVV10.", "zero_point_term_to_add_eV": {"r²SCAN+rVV10": -0.07}}, {"quantity": "adsorption energy", "definition": "The energy of the adsorbed complex less that of the reactants apart. It's negative where the gas binds, before it reacts. Only places near the reacting sites were searched.", "eV": {"r²SCAN+rVV10": -0.22, "HSE06-D3(BJ)": -0.21, "rev-vdW-DF2": -0.18, "RPBE": 0.09}, "agreement": "The slab's 3 methods with dispersion agree on the sign, and span 0.04 eV, or 18% of r²SCAN+rVV10's value. RPBE, without dispersion, has the opposite sign to r²SCAN+rVV10.", "zero_point_term_to_add_eV": {"r²SCAN+rVV10": 0.02}}, {"quantity": "reaction energy to the lowest product found", "definition": "The same equation's energy, to the lowest product of a separate search over sites and conformers, which a learned potential proposed and DFT relaxed. No path to that product was calculated. Its route or site, before it relaxed: with the molecule's H brought to an S atom bonded to three Mo, and its O to a Mo atom bonded to five S, across the bond between those. In it Mo20 is bonded to O48, S1, S4, S16, S36 and S33; S33 is bonded to H49, Mo17, Mo21 and Mo20; O48 is bonded to H50, Mo32, Mo31 and Mo20; H49 is bonded to S33.", "eV": null}], "notes": ["Where two minima follow each other on the path, the saddle between them wasn't located. They can differ in conformation or in bonding.", "No rate is given, since the barrier or the vibrations that were calculated don't support one.", "HSE06-D3(BJ)'s exact exchange is on VASP's coarser grid (PRECFOCK = Fast). "], "states": {"about": "All of these are r²SCAN+rVV10's, unless a key names another method. An atom's number is its place in the cell, and a bonded neighbour is any atom within about 1.3 times the sum of the covalent radii, which at a saddle can be a mere contact. Energies count from the surface before the step, with any arriving gas far away. An imaginary wavenumber is from DFT's curvature along a direction that the optimiser's model gave, so its size is roughly a lower limit. Stiff vibrations are the harmonic ones above 1300 cm⁻¹, of the atoms around the reacting bonds alone. A slab's gap and edges are those of the whole thin slab at its k-points, surface states and underside included, so they aren't the material's own. Those points omit Γ, so they can overstate even the slab's gap, and serve only to compare states. Where a molecule has no bound empty level, its LUMO is a state of its box. The dipole is the whole cell's, and is positive where its positive end is on top. Bader's charges are from VASP's smooth valence density, in basins that critic2 found, and in tests lay up to 0.23 e from those of our DFT code (about 6% of Si's, and 10% of H's). ", "in_order": [{"state": "the surface before the step", "is": "a minimum", "bonded_neighbours_Å": {"Mo32": "S16 2.37, S13 2.39, S12 2.39, S45 2.39, S44 2.39", "S33": "Mo17 2.39, Mo20 2.39, Mo21 2.43"}, "bader_charges_e": {"Mo32": 1.14, "S33": -0.67}, "gap_eV": {"r²SCAN+rVV10": 1.22, "HSE06-D3(BJ)": 1.68}, "band_edges_from_the_vacuum_eV": {"r²SCAN+rVV10": {"highest_filled": -6.07, "lowest_empty": -4.85}, "HSE06-D3(BJ)": {"highest_filled": -6.28, "lowest_empty": -4.6}}, "dipole_e_Å": 0.0}, {"state": "the arriving gas", "is": "a molecule of H₂O", "lengths_Å": {"H49–O48": 0.96}, "stiff_vibrations_per_cm": [1629, 3778, 3882], "bonded_neighbours_Å": {"O48": "H49 0.96, H50 0.96", "H49": "O48 0.96"}, "bader_charges_e": {"O48": -1.25, "H49": 0.62}, "homo_lumo_gap_eV": {"r²SCAN+rVV10": 7.19, "HSE06-D3(BJ)": 7.95}}, {"state": "the adsorbed complex", "is": "a minimum off the path, the lowest that was found with the gas whole, which may lie at another site", "energy_eV": -0.22, "lengths_Å": {"H49–O48": 0.96, "H50–S44": 2.95, "H49–S33": 3.02}, "stiff_vibrations_per_cm": [1620, 3750, 3848], "bonded_neighbours_Å": {"S33": "Mo17 2.39, Mo20 2.40, Mo21 2.43", "S44": "Mo27 2.39, Mo32 2.40, Mo28 2.43", "O48": "H49 0.96, H50 0.96", "H49": "O48 0.96", "H50": "O48 0.96"}, "bader_charges_e": {"S33": -0.69, "S44": -0.69, "O48": -1.26, "H49": 0.62, "H50": 0.62, "sum over the atoms from the gas": -0.02}, "gap_eV": {"r²SCAN+rVV10": 1.19, "HSE06-D3(BJ)": 1.65}, "dipole_e_Å": -0.03}, {"state": "the path's start", "is": "a minimum", "energy_eV": -0.03, "lengths_Å": {"H49–S33": 2.76, "O48–Mo32": 3.13, "H49–O48": 0.97}, "other_bonds_since_the_reactants": "Mo31–O48 formed"}, {"state": "intermediate 1", "is": "a minimum", "energy_eV": 0.05, "lengths_Å": {"H49–S33": 2.71, "O48–Mo32": 2.44, "H49–O48": 0.98}, "other_bonds_since_the_reactants": "Mo31–O48 formed"}, {"state": "the saddle", "is": "a saddle", "energy_eV": 0.19, "lengths_Å": {"H49–S33": 2.54, "O48–Mo32": 2.25, "H49–O48": 1.17}, "angles_deg": {"O48–H49–S33": 140, "H49–O48–Mo32": 95}, "imaginary_wavenumber_per_cm": 947, "stiff_vibrations_per_cm": [1389, 3476], "bonded_neighbours_Å": {"Mo32": "O48 2.25, S12 2.39, S16 2.39, S44 2.39, S45 2.39, S13 2.40", "S33": "Mo20 2.39, Mo17 2.39, Mo21 2.42", "O48": "H50 0.98, H49 1.17, Mo32 2.25, Mo31 2.25", "H49": "O48 1.17, Mo20 1.95"}, "bader_charges_e": {"Mo32": 1.33, "S33": -0.68, "O48": -1.22, "H49": 0.34, "sum over the atoms from the gas": -0.24}, "gap_eV": {"r²SCAN+rVV10": 1.28, "HSE06-D3(BJ)": 1.83}, "dipole_e_Å": 0.2, "other_bonds_since_the_reactants": "Mo20–H49 and Mo31–O48 formed"}, {"state": "intermediate 2", "is": "a minimum", "energy_eV": -0.11, "lengths_Å": {"H49–S33": 2.35, "O48–Mo32": 2.16, "H49–O48": 1.67}, "other_bonds_since_the_reactants": "Mo20–H49 and Mo31–O48 formed"}, {"state": "the path's end", "is": "no minimum, but the point to which the atoms were dragged", "energy_eV": 0.27, "lengths_Å": {"H49–S33": 1.67, "O48–Mo32": 2.12, "H49–O48": 2.05}, "other_bonds_since_the_reactants": "Mo20–H49 and Mo31–O48 formed"}]}, "structures": {"about": "Positions in Å of the reacting groups and the atoms that hold them, with the vacuum along +z. The slab is periodic in its plane, so two bonded atoms may be printed a cell apart. The minima and saddles are r²SCAN+rVV10's.", "the path's start": "S12 3.17 9.15 6.10; S13 4.73 11.89 6.07; S16 6.33 9.11 6.10; Mo17 6.33 12.79 7.63; Mo20 7.88 10.09 7.57; Mo21 9.50 12.80 7.66; Mo31 6.33 7.39 7.79; Mo32 4.80 10.09 7.60; S33 7.86 11.84 9.19; S44 3.24 9.17 9.19; S45 4.80 11.85 9.20; O48 6.23 8.62 9.96; H49 6.78 9.43 9.96; H50 6.56 8.05 10.68", "the saddle": "S12 3.19 9.10 6.15; S13 4.74 11.79 6.17; S16 6.35 9.09 6.20; Mo17 6.35 12.74 7.68; Mo20 8.04 10.06 7.54; Mo21 9.52 12.77 7.65; Mo31 6.32 7.25 7.74; Mo32 4.75 9.97 7.74; S33 7.94 11.79 9.19; S44 3.14 9.07 9.26; S45 4.79 11.81 9.27; O48 5.98 8.87 9.27; H49 6.97 9.45 9.05; H50 5.63 8.67 10.17"}, "notes_on_the_results": {"doubts": ["Another proposed path, which might be lower, came to nothing in DFT. A fragment took another site first."]}, "run_times": ["search for the step's paths with the learned potential PET-MAD and D3(BJ) (50 atoms): 1,452 s on 16 vCPUs (AMD EPYC).", "first guesses at the step's saddles with the learned potential PET-MAD and D3(BJ) (50 atoms): 71 s on 16 vCPUs (Intel Xeon).", "searches for saddles and their ends with a learned potential, and not DFT, 3 runs (50 atoms): 3 to 208 s each on one shared H100.", "turning groups about their bonds, with no energies: 3 s on 4 vCPUs (AMD EPYC).", "relaxations with a learned potential, and not DFT, 2 runs (50 atoms): 15 to 45 s each on one shared H100.", "checks of the proposed structures with the learned potential PET-MAD and D3(BJ), 2 runs (50 atoms): 14 to 109 s each on 8 vCPUs (AMD EPYC, AMD EPYC 9755).", "r²SCAN+rVV10 relaxation in VASP, with the learned potential PET-MAD choosing the steps, 4 runs (47 to 50 atoms): 495 to 2,908 s each on 32 vCPUs (AMD EPYC, Intel Xeon).", "r²SCAN+rVV10 single point in VASP, after a rough start in RPBE, 16 runs (47 to 50 atoms): 1,261 to 5,386 s each on 32 vCPUs (AMD EPYC, Intel Xeon).", "r²SCAN+rVV10 relaxation of a molecule in VASP, with the learned potential PET-MAD choosing the steps (3 atoms): 92 s on 8 vCPUs (Intel Xeon).", "r²SCAN+rVV10 single point of a molecule in VASP, after a rough start in RPBE (3 atoms): 86 s on 8 vCPUs (Intel Xeon).", "r²SCAN+rVV10 search for saddles and their ends in VASP, with the learned potential PET-MAD choosing the steps, 3 runs (50 atoms): 23,457 to 87,747 s each on 32 vCPUs (AMD EPYC).", "search for the lowest product with the learned potential PET-MAD and D3(BJ) (50 atoms): 90 s on 16 vCPUs (Intel Xeon 6975P-C).", "r²SCAN+rVV10 relaxation in VASP, by a preconditioned L-BFGS, 3 runs (50 atoms): 1,318 to 1,977 s each on 32 vCPUs (AMD EPYC, Intel Xeon).", "rev-vdW-DF2 single point in VASP, after a rough start in RPBE, 4 runs (47 to 50 atoms): 840 to 1,166 s each on 16 vCPUs (AMD EPYC, Intel Xeon).", "RPBE single point in VASP, after a rough start in RPBE, 4 runs (47 to 50 atoms): 629 to 960 s each on 16 vCPUs (AMD EPYC, Intel Xeon).", "HSE06-D3(BJ) single point in VASP, after a rough start in RPBE, 4 runs (47 to 50 atoms): 5,129 to 8,077 s each on 32 vCPUs (AMD EPYC, Intel Xeon).", "rev-vdW-DF2 single point of a molecule in VASP, after a rough start in RPBE (3 atoms): 31 s on 8 vCPUs (AMD EPYC).", "RPBE single point of a molecule in VASP, after a rough start in RPBE (3 atoms): 17 s on 8 vCPUs (AMD EPYC).", "HSE06-D3(BJ) single point of a molecule in VASP, after a rough start in RPBE (3 atoms): 25 s on 8 vCPUs (AMD EPYC).", "r²SCAN+rVV10 force constants by finite differences in VASP, 3 runs (47 to 50 atoms): 6,633 to 8,858 s each on 32 vCPUs (AMD EPYC, Intel Xeon).", "r²SCAN+rVV10 force constants by finite differences in VASP (3 atoms): 363 s on 8 vCPUs (AMD EPYC)."]}